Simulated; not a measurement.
{"formula": "FeNi", "space_group": "C2/m", "property": "magnetic ground state among collinear orders", "method": {"name": "r²SCAN", "program": "dft", "known_error": "On metals of V to Ni other than oxides and halides in our tests, it told rightly whether a magnet has a net moment or is an antiferromagnet in 82 of 96, made strong magnets' net moments 14% too large on average, and gave moments to 13 of 22 that have no magnetic order. Its competing phases and elements may have used one too. Put on one zero, their energies agreed within 0.13 meV per atom in nine of ten, but about one magnetic run in fifty ended in another state."}, "notes": ["The moments are spins alone, and a site's is that within a sphere whose radius is about 0.4 of its atom's shortest bond.", "Moments that are too large can reverse the polarisation's sign, as they do in iron.", "r²SCAN puts the magnetic metals Cr, Fe and Co too low in energy beside many of their compounds, so one that has been made can seem unstable, most of all where that element is among its competing phases.", "In our tests r²SCAN made most magnetic metals' net moments too large, a few by over half. A weak moment can be several times too large, and even a large one may not be real."], "caution": "Some of these results are doubtful; see the notes after them.", "structure": {"cell": {"a": 8.32, "b": 2.516, "c": 4.359, "beta": 99.94}, "sites": [["Fe", "4i", 0.1212, 0, 0.3557], ["Ni", "4i", 0.3718, 0, 0.1352]], "relaxed_in": "r²SCAN", "starting_structure": "a calculated one from the Alexandria database"}, "values": {"magnetic_order": "ferromagnetic", "kind_of_order_is_decided_in_this_method": true, "net_moment_μB_per_formula_unit": 3.58, "magnetisation_T": 1.86, "site_moments_μB": {"Fe": 2.97, "Ni": 0.79}, "spin_polarisation_at_fermi_level_percent": -63, "list_of_orders": [{"order": "parallel spins", "energy_meV_per_magnetic_atom": 0}, {"order": "spins opposed in none of the Fe–Fe pairs at 2.52 Å, none at 2.55 Å, none at 2.62 Å and all at 3.39 Å", "energy_meV_per_magnetic_atom": 96}, {"order": "spins opposed in none of the Fe–Fe pairs at 2.52 Å, all at 2.55 Å, all at 2.62 Å and none at 3.39 Å", "energy_meV_per_magnetic_atom": 102}, {"order": "spins opposed in none of the Fe–Fe pairs at 2.52 Å, none at 2.55 Å, all at 2.62 Å and none at 3.39 Å", "energy_meV_per_magnetic_atom": 110}, {"order": "spins opposed in all of the Fe–Fe pairs at 2.52 Å, all at 2.55 Å, half at 2.62 Å and all at 3.39 Å", "energy_meV_per_magnetic_atom": 167}]}, "measured": ["Measured on Fe0.5Ni0.5 (alloy, Fm-3m): ordered moment 2.6 μB (for Fe, neutron diffraction and magnetometry).", "Measured on Fe0.5Ni0.5 (alloy, Fm-3m): ordered moment 0.67 μB (for Ni, neutron diffraction and magnetometry).", "Measured on Fe0.5Ni0.5 (alloy, Fm-3m): ordered moment 2.54 μB (single crystal, for Fe, 300 K, disordered, neutron scattering).", "Measured on FeNi (alloy, Fm-3m): ordered moment 0.6 μB (for Ni, neutron diffuse scattering).", "Measured on Fe50Ni50 (Fm-3m): saturation magnetisation 1.6 T (300 K, saturation flux density, quasi-static).", "Measured on Ni50Fe50 (fcc, Fm-3m): saturation magnetisation 1.6 T.", "Measured on Ni50Fe50 (Fm-3m): saturation magnetisation 1.6 T (nominal composition, typical value).", "Measured on Fe0.5Ni0.5 (alloy, Fm-3m): saturation moment per atom 1.56 μB (single crystal, 300 K, disordered, volume magnetization).", "Measured on FeNi (alloy, Fm-3m): saturation moment per atom 1.64 μB (magnetic induction).", "Measured on Fe0.5Ni0.5 (alloy, Fm-3m): saturation moment per atom 1.65 μB (magnetisation)."], "ground_state": {"method": "r²SCAN", "program": "dft", "energy_above_hull_meV_per_atom": 46}, "notes_on_the_results": {"notes": ["By their coarse meshes of k-points, the list's energies can be several meV off.", "The polarisation is averaged over about 0.1 eV, and is negative since it favours the minority spin.", "The crystal lies 46 meV per atom above another structure of this formula, a measured one (COD 9010017) in space group P4/mmm.", "This is the lowest state found from 15 collinear starts. The list's distances and energies, per Fe or Ni atom, are from rougher runs with fewer k-points, on the structure relaxed from parallel spins. With the two compared states relaxed and with the full k-points, the best other state lies 90 meV per Fe or Ni atom higher. The list leaves out further states, from +111 up."]}}